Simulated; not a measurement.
{"material": "amorphous SiO₂/largely crystalline HfO₂ with an oxide layer of 50% La and 50% Na", "family": "dipole layers between amorphous silica and largely crystalline hafnia", "design": {"dopant": "Na", "codopant": "La", "share": 50}, "added_cations_1e14_per_cm2": {"La": 3.63, "Na": 3.63}, "method": "Learned potentials made this structure. NEP89 quenched the two films, and PET-MAD relaxed them, and then, with every mass set to 25 u, melted the middle of the stack at 5000 K, held it at 3200 K for 4.5 ps, cooled it to 1400 K in 9 ps and then to 100 K, and relaxed it. r²SCAN at 500 eV (PAW, Γ point, dipole correction) then relaxed it for up to 12 steps, towards 0.12 eV/Å. Atoms tagged 0 stayed where the potentials put them, and those tagged 2 moved as one body. The undoped stacks' and crystalline oxides' values were calculated beforehand in the DFT code, with the same PAW files. A threshold shift is the vacuum step of a blank, which is the same stack with a layer of HfO₂, less this stack's.", "check_against_measurements": "This method missed its check: for six elements, differences between mean shifts were 0.32 V off, where 0.25 was allowed and predicting no change gives 0.44. That supports a large change's direction, and not its size. The other quantities are unchecked. No measured shift was compared for Na.", "limits": "There is no silicon channel, gate metal or fixed charge, and the layer was put at the interface by hand. The potentials have no explicit long-range electrostatics. PET-MAD's energies favour large dipoles more than r²SCAN's do, so it probably exaggerates differences between layers. The slab's free faces can set its gap. The melt's height is fixed by an assumed volume for each oxide, which the added thickness mostly repeats.", "note": "This is one small glass. Its step scatters from glass to glass by 0.6 to 1.2 V, depending on the layer, so only the mean of many is a prediction. A state's shares are as the DFT code divides it among the atoms, and another division would give other shares.", "zero_of_the_shifts": "The blank only adds HfO₂ to HfO₂, which should shift nothing, yet its vacuum step lies 0.26 ± 0.05 V from that of the stack with no layer, for an unknown cause. So the zero of these shifts is unsure by about that much, and those from the blank were mostly more negative than the measured ones.", "threshold_shift_of_all_cells_V": {"mean": -1.167, "standard_error": 0.083, "cells": 125, "mean_from_the_stack_with_no_layer": -0.897}, "r2SCAN": {"vacuum_step_hafnia_less_silica_eV": -2.026, "slab_gap_eV": 3.399, "highest_filled_state_shares": {"O": 0.94, "Si": 0.05, "Hf": 0.0, "La": 0.0, "Na": 0.01}, "lowest_empty_state_shares": {"O": 0.41, "Si": 0.0, "Hf": 0.59, "La": 0.0, "Na": 0.0}, "threshold_shift_V": 0.881, "largest_force_left_eV_per_angstrom": 0.288, "dopants": {"La": {"effective_coordination_number": 6.08, "oxygen_bond_angstrom": 2.455, "share_of_its_oxygens_on_Si": 0.32, "share_of_its_oxygens_on_Hf": 0.77}, "Na": {"effective_coordination_number": 3.6, "oxygen_bond_angstrom": 2.331, "share_of_its_oxygens_on_Si": 0.92, "share_of_its_oxygens_on_Hf": 0.08}}, "Si_O_Si_bridges": 43, "oxygens_on_one_Si": 10, "O_O_bonds": 0}, "structure_from_the_learned_potentials": {"cell_angstrom": [10.5, 10.5, 29.0], "elements": "O O O O O O O O O Si O O Si Si O Si Si Si O O O O O O O Si O O O O O Si O O O O O O O O O O Si Si Si O Si O O O Si O O O Si Si O O Si Si Si O Si O Si Si O O Si O Si Si O Hf O O Hf Hf Hf O O Hf Hf O O O O Hf O O O O Hf Hf Hf Hf Hf O O O O Hf Hf O O O Hf O Hf O O O Hf Hf O O Hf O O Hf O Hf O O O Hf Hf O O O O O O Hf O O O O O O O O O O O La Na O Na Na Na O O O O O O La La La", "tags": "0110111011010100010100100010011100100001110011011111110100010000010011112111221212211112112211111122211222221222112122222212122111112212221211111111111111111111", "positions_angstrom": [[2.528, 2.356, 7.913], [2.882, 8.11, 10.794], [9.3, 0.158, 10.788], [9.384, 2.866, 5.64], [2.79, 3.261, 12.165], [0.222, 4.181, 12.248], [7.753, 3.422, 14.934], [5.701, 1.542, 8.298], [4.62, 2.078, 10.609], [1.571, 7.525, 10.083], [9.777, 0.232, 5.909], [1.249, 6.156, 10.926], [1.121, 2.605, 8.687], [8.898, 3.67, 15.997], [4.651, 5.591, 5.37], [5.046, 5.304, 8.524], [5.757, 1.38, 6.685], [10.297, 9.841, 9.804], [10.267, 6.33, 7.725], [7.47, 0.462, 12.489], [6.161, 8.542, 8.027], [0.676, 4.146, 8.53], [5.373, 8.528, 10.638], [8.3, 8.687, 6.358], [2.06, 7.514, 8.511], [2.782, 2.344, 6.294], [1.184, 9.456, 12.891], [6.246, 7.569, 5.584], [6.214, 5.723, 7.492], [0.13, 8.282, 10.156], [1.223, 10.49, 10.331], [8.176, 6.166, 10.903], [2.756, 3.814, 5.606], [6.211, 10.37, 6.211], [7.268, 2.103, 10.404], [10.495, 1.789, 7.845], [9.468, 9.701, 8.364], [2.093, 6.323, 6.201], [4.251, 1.66, 6.072], [3.152, 0.623, 12.177], [1.187, 2.544, 10.266], [7.709, 7.506, 10.058], [6.706, 8.83, 6.53], [8.045, 3.649, 6.226], [1.567, 0.191, 11.995], [5.022, 2.379, 13.188], [3.29, 5.213, 6.189], [4.36, 6.737, 12.409], [0.769, 1.578, 12.531], [4.598, 6.306, 9.692], [3.932, 2.049, 12.071], [5.7, 3.996, 9.244], [7.094, 5.29, 11.607], [9.329, 6.568, 12.061], [1.117, 7.121, 7.239], [7.726, 0.598, 10.921], [1.428, 1.684, 5.645], [7.371, 4.934, 5.398], [9.78, 4.975, 8.492], [1.227, 2.962, 11.821], [6.162, 5.963, 5.887], [6.855, 2.518, 6.25], [9.676, 9.382, 6.793], [8.59, 4.231, 7.666], [10.389, 1.69, 6.213], [6.591, 8.613, 9.608], [3.717, 4.89, 7.719], [0.492, 8.458, 6.548], [4.343, 7.332, 10.961], [9.143, 5.274, 9.915], [5.838, 2.446, 9.627], [0.299, 5.856, 12.233], [3.488, 9.053, 23.63], [3.844, 2.192, 17.01], [0.002, 9.931, 19.975], [0.01, 7.427, 19.334], [1.739, 2.652, 23.2], [1.74, 7.902, 23.197], [3.586, 5.9, 17.422], [6.991, 6.612, 23.566], [7.036, 4.395, 19.874], [3.488, 5.238, 22.099], [5.239, 7.901, 23.198], [1.694, 5.056, 17.983], [8.514, 1.644, 18.92], [3.543, 4.862, 20.052], [5.38, 6.857, 16.935], [10.493, 10.488, 22.099], [2.753, 7.009, 16.033], [4.64, 0.832, 15.869], [10.487, 3.803, 23.623], [5.238, 9.368, 21.81], [1.743, 3.898, 19.63], [5.073, 3.494, 19.643], [5.12, 8.565, 19.651], [6.965, 0.492, 18.309], [6.893, 5.921, 17.865], [10.173, 4.742, 15.778], [10.49, 6.614, 23.566], [3.49, 1.363, 23.572], [1.74, 4.117, 21.808], [1.128, 3.504, 16.636], [7.835, 8.797, 16.157], [8.741, 9.372, 21.806], [1.741, 1.39, 21.618], [8.742, 6.643, 21.612], [8.739, 2.65, 23.193], [10.49, 9.055, 23.624], [8.863, 3.498, 19.412], [6.986, 3.801, 23.619], [5.236, 1.389, 21.612], [6.99, 1.362, 23.563], [8.889, 8.375, 19.805], [1.693, 8.612, 19.473], [5.239, 6.64, 21.614], [8.311, 4.185, 17.532], [5.237, 2.651, 23.193], [8.738, 4.12, 21.805], [8.745, 1.392, 21.61], [10.489, 5.237, 22.098], [1.742, 6.639, 21.614], [6.989, 10.485, 22.097], [9.529, 8.892, 15.259], [3.489, 3.804, 23.626], [3.249, 2.606, 18.992], [6.988, 5.237, 22.098], [3.489, 10.486, 22.103], [10.396, 4.674, 20.088], [7.063, 10.127, 9.834], [7.024, 7.275, 19.336], [3.506, 7.408, 18.894], [3.502, 9.721, 20.045], [1.742, 9.366, 21.806], [8.74, 7.904, 23.194], [5.528, 9.46, 17.928], [3.489, 6.612, 23.57], [10.49, 1.362, 23.57], [5.237, 4.118, 21.803], [1.527, 9.253, 17.676], [6.99, 9.053, 23.623], [6.268, 9.115, 14.991], [3.168, 3.934, 16.252], [5.623, 1.983, 18.362], [1.967, 1.64, 16.68], [8.562, 9.299, 18.088], [6.561, 1.206, 14.439], [2.542, 7.731, 13.092], [6.901, 9.911, 20.068], [5.183, 4.762, 12.566], [9.476, 9.078, 12.876], [8.298, 3.647, 12.513], [0.403, 2.829, 18.482], [8.183, 6.852, 16.678], [7.703, 0.427, 16.463], [5.195, 4.582, 17.983], [0.847, 6.389, 13.642], [9.892, 2.368, 16.146], [0.362, 7.067, 15.781], [10.383, 0.478, 17.573], [4.279, 8.974, 15.989]]}, "structure_after_r2SCAN": {"cell_angstrom": [10.5, 10.5, 29.0], "elements": "O O O O O O O O O Si O O Si Si O Si Si Si O O O O O O O Si O O O O O Si O O O O O O O O O O Si Si Si O Si O O O Si O O O Si Si O O Si Si Si O Si O Si Si O O Si O Si Si O Hf O O Hf Hf Hf O O Hf Hf O O O O Hf O O O O Hf Hf Hf Hf Hf O O O O Hf Hf O O O Hf O Hf O O O Hf Hf O O Hf O O Hf O Hf O O O Hf Hf O O O O O O Hf O O O O O O O O O O O La Na O Na Na Na O O O O O O La La La", "tags": "0110111011010100010100100010011100100001110011011111110100010000010011112111221212211112112211111122211222221222112122222212122111112212221211111111111111111111", "positions_angstrom": [[2.528, 2.356, 7.913], [2.863, 8.079, 10.801], [9.364, 0.358, 10.626], [9.384, 2.866, 5.64], [2.792, 3.206, 12.247], [0.16, 4.101, 12.097], [7.862, 2.844, 14.535], [5.701, 1.542, 8.298], [4.554, 2.106, 10.584], [1.54, 7.529, 10.062], [9.777, 0.232, 5.909], [1.205, 6.144, 10.862], [1.121, 2.605, 8.687], [9.088, 2.865, 15.53], [4.651, 5.591, 5.37], [5.046, 5.304, 8.524], [5.757, 1.38, 6.685], [10.32, 9.883, 9.759], [10.267, 6.33, 7.725], [7.535, 0.153, 12.328], [6.161, 8.542, 8.027], [0.676, 4.146, 8.53], [5.378, 8.541, 10.646], [8.3, 8.687, 6.358], [2.06, 7.514, 8.511], [2.782, 2.344, 6.294], [1.012, 9.443, 12.697], [6.246, 7.569, 5.584], [6.214, 5.723, 7.492], [0.115, 8.318, 10.152], [1.266, 10.505, 10.217], [8.124, 6.121, 10.89], [2.756, 3.814, 5.606], [6.211, 10.37, 6.211], [7.204, 2.07, 10.437], [10.495, 1.789, 7.845], [9.468, 9.701, 8.364], [2.093, 6.323, 6.201], [4.251, 1.66, 6.072], [3.107, 0.561, 12.098], [1.301, 2.526, 10.251], [7.676, 7.462, 10.046], [6.706, 8.83, 6.53], [8.045, 3.649, 6.226], [1.517, 0.182, 11.894], [5.066, 2.165, 13.158], [3.29, 5.213, 6.189], [4.336, 6.897, 12.522], [0.756, 1.556, 12.496], [4.604, 6.27, 9.767], [3.92, 1.97, 12.07], [5.702, 3.993, 9.235], [7.018, 5.268, 11.589], [9.293, 6.508, 12.024], [1.117, 7.121, 7.239], [7.765, 0.561, 10.808], [1.428, 1.684, 5.645], [7.371, 4.934, 5.398], [9.78, 4.975, 8.492], [1.242, 2.929, 11.797], [6.162, 5.963, 5.887], [6.855, 2.518, 6.25], [9.676, 9.382, 6.793], [8.59, 4.231, 7.666], [10.389, 1.69, 6.213], [6.593, 8.59, 9.592], [3.717, 4.89, 7.719], [0.492, 8.458, 6.548], [4.336, 7.362, 10.978], [9.102, 5.236, 9.907], [5.794, 2.444, 9.623], [0.244, 5.753, 12.141], [3.605, 7.854, 23.135], [3.835, 0.901, 16.523], [0.131, 8.747, 19.514], [0.111, 6.321, 18.68], [1.856, 1.453, 22.705], [1.857, 6.702, 22.702], [3.794, 4.848, 16.875], [7.108, 5.413, 23.071], [7.159, 3.234, 19.443], [3.605, 4.038, 21.604], [5.356, 6.701, 22.703], [1.885, 4.03, 17.427], [8.608, 0.618, 18.422], [3.673, 3.749, 19.552], [5.6, 5.738, 16.185], [10.61, 9.288, 21.604], [2.984, 5.972, 15.531], [4.693, -0.335, 15.264], [10.604, 2.603, 23.128], [5.355, 8.168, 21.315], [1.876, 2.857, 19.078], [5.206, 2.438, 19.082], [5.252, 7.497, 19.049], [7.06, -0.572, 17.843], [7.08, 4.933, 17.244], [10.407, 3.855, 15.348], [10.607, 5.414, 23.071], [3.607, 0.163, 23.077], [1.857, 2.917, 21.313], [1.277, 2.465, 16.084], [8.076, 7.88, 15.661], [8.858, 8.172, 21.311], [1.858, 0.191, 21.123], [8.859, 5.443, 21.117], [8.856, 1.451, 22.698], [10.607, 7.855, 23.129], [8.982, 2.449, 18.922], [7.103, 2.602, 23.124], [5.353, 0.189, 21.117], [7.107, 0.162, 23.068], [9.022, 7.281, 19.274], [1.816, 7.534, 18.979], [5.356, 5.44, 21.119], [8.503, 3.273, 17.085], [5.354, 1.452, 22.698], [8.856, 2.92, 21.31], [8.862, 0.192, 21.115], [10.606, 4.037, 21.603], [1.859, 5.439, 21.119], [7.106, 9.286, 21.602], [9.885, 8.21, 15.137], [3.606, 2.604, 23.13], [3.331, 1.503, 18.495], [7.105, 4.037, 21.602], [3.606, 9.286, 21.608], [10.533, 3.594, 19.594], [7.121, 10.089, 9.728], [7.137, 6.196, 18.783], [3.689, 6.29, 18.356], [3.607, 8.616, 19.518], [1.859, 8.166, 21.311], [8.858, 6.704, 22.699], [5.706, 8.357, 17.339], [3.606, 5.412, 23.074], [10.606, 0.162, 23.074], [5.354, 2.918, 21.308], [1.59, 8.14, 17.194], [7.107, 7.853, 23.128], [6.766, 8.107, 14.247], [3.366, 2.715, 15.83], [5.689, 0.908, 17.784], [1.955, 0.518, 16.12], [8.65, 8.323, 17.654], [6.588, 0.718, 14.227], [2.231, 7.731, 12.958], [6.985, 8.817, 19.575], [5.122, 4.691, 12.534], [9.407, 8.814, 12.803], [8.175, 3.465, 12.278], [0.529, 1.826, 17.912], [8.43, 5.938, 16.178], [7.781, -0.532, 15.997], [5.417, 3.63, 17.534], [0.847, 6.178, 13.542], [9.933, 1.47, 15.588], [0.579, 6.212, 15.836], [10.446, -0.546, 16.932], [4.714, 7.707, 14.924]]}, "run_times": ["melt and quench of 2 cells with the learned potential PET-MAD, 64 runs (160 atoms): 2,275 to 6,032 s each on 4 vCPUs (AMD EPYC, Intel Xeon).", "r²SCAN relaxation, 125 runs (160 atoms): 146 to 963 s each on 16 vCPUs (AMD EPYC, Intel Xeon).", "HSE06 single point, 4 runs (160 atoms): 442 to 851 s each on 16 vCPUs (AMD EPYC, Intel Xeon)."]}